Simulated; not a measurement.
{"formula": "Rb5InPb8", "space_group": "R-3m", "property": "band gap under pressure", "method": {"name": "r²SCAN, from cells of slightly less and more volume with the shape and atoms relaxed, at 0 K", "program": "dft", "known_error": "In our tests of r²SCAN on nine mostly stiff crystals without moments, the gap's dE/d ln V was on average 1.0 eV from the measured one and its dE/dP 7 meV per GPa, though a soft crystal's error per GPa can be many times that."}, "notes": ["The slopes leave out spin–orbit coupling, which can change them.", "The remaining notes are on the crystal's structure and ground state.", "Without spin–orbit coupling, the gap in r²SCAN of a compound of Pb, Bi or Po can be far wider than the real one, as it is in PbTe and Bi₂Te₃."], "caution": "Some of these results are doubtful; see the notes after them.", "values": {"gap_slope_with_pressure_meV_per_GPa": -214, "gap_slope_with_log_volume_eV": 2.88, "least_direct_gap_slope_with_log_volume_eV": 3.09, "hydrostatic_bulk_modulus_GPa": 13.5}, "structure": {"cell": {"a": 7.095, "c": 38.79}, "sites": [["Rb", "3a", 0, 0, 0], ["Rb", "6c", 0, 0, 0.181], ["Rb", "6c", 0, 0, 0.2798], ["In", "3b", 0, 0, 0.5], ["Pb", "6c", 0, 0, 0.3747], ["Pb", "18h", 0.157, 0.843, 0.5645]], "relaxed_in": "r²SCAN", "starting_structure": "a calculated one from the Materials Cloud three-dimensional crystals database, as copied in the data set Massive Atomic Diversity"}, "ground_state": {"method": "r²SCAN", "program": "dft", "energy_above_hull_meV_per_atom": 0, "band_gap_eV": 0.3, "band_gap_with_spin_orbit_eV": 0.38, "magnetic_order": "none"}, "notes_on_the_results": {"notes": ["With 1% less and more volume (steps of 0.01 in ln V), and the shape and atoms relaxed, the pressure changes by +0.14 and −0.13 GPa, which is a bulk modulus of 13.5 GPa. Each 1% of volume changes a by 0.38% and c by 0.23%.", "The r²SCAN gap changes by −29 meV when squeezed and by +28 meV when stretched, so dE/d ln V is 2.88 eV and dE/dP is −213.8 meV per GPa.", "The least direct gap changes by −31 meV when squeezed and by +31 meV when stretched, so its dE/d ln V is 3.09 eV and its dE/dP is −229.2 meV per GPa.", "Its elastic constants give a hydrostatic bulk modulus of 14.7 GPa instead, so the modulus and any slopes are rough."]}, "run_times": {"this_property": ["r²SCAN relaxation in a fixed cell, 5 runs (14 atoms, 81 k-points): from 9 s (1 step) to 18 s (5 steps) on 16 vCPUs, summing to 71 s.", "r²SCAN single point with band energies, 3 runs (14 atoms, 49 k-points, bands at 9 k-points): 18 to 19 s each on 4 vCPUs (AMD EPYC), summing to 55 s.", "Together these used 23 vCPU-minutes."]}}